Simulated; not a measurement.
{"formula": "SnS2", "space_group": "R-3m", "property": "surface energy and band edges", "of": {"face": "(0 0 0 1)", "termination": "S, with Sn at 1.46 Å beneath it as cut"}, "method": {"name": "r²SCAN+rVV10 on a slab, with HSE06 for the band edges that are marked so", "program": "dft", "known_error": "In our tests on ten faces, ionisation energies were on average 0.4 eV off in HSE06 and 0.8 in r²SCAN, and up to 1.1 and 1.7 too low (MgO), and seven faces' affinities 0.3 and 0.4 eV off on average, and up to 0.9 and 1.2; the surface energy is untested."}, "notes": ["Layers, chains or molecules can stay where the learned potential left them, with forces under the limit, so the outer atoms' moves are unsure.", "The cut breaks no bond between nearest neighbours.", "The slab is bare and stoichiometric. A learned potential (PET-OMat) chose its cut and starting positions, from which r²SCAN+rVV10 relaxed it, with its middle held. A reconstruction may have been missed.", "The values leave out spin–orbit coupling.", "The remaining notes are on the crystal's structure and ground state.", "The gap in r²SCAN+rVV10 is typically 20 to 30% too narrow, by our tests."], "structure": {"cell": {"a": 3.661, "c": 53.699}, "sites": [["Sn", "3a", 0, 0, 0], ["Sn", "6c", 0, 0, 0.4445], ["S", "6c", 0, 0, 0.1385], ["S", "6c", 0, 0, 0.2494], ["S", "6c", 0, 0, 0.3606]], "relaxed_in": "r²SCAN+rVV10", "starting_structure": "a calculated one from the Materials Cloud three-dimensional crystals database, as copied in the data set Massive Atomic Diversity", "slab": {"atoms": 18, "thickness_A": 35.8, "surface_cell": {"a": 3.66, "b": 3.66, "gamma": 120.0}}}, "values": {"surface_energy_J_per_m2": 0.14, "cleavage_energy_meV_per_A2": 17.6, "ionisation_energy_eV": 6.96, "electron_affinity_eV": 5.28, "ionisation_energy_hse06_eV": 7.31, "electron_affinity_hse06_eV": 5.05, "gap_at_face_eV": 1.68, "tensile_surface_stress_averaged_over_directions_N_per_m": 0.1, "outer_atoms_move_out_from_slab_middle_A": {"S": 0.0}}, "measured": ["Measured on SnS2 (P-3m1): electron affinity 4.16 eV (single crystal, 300 K, slight surface contamination, possible band bending, XPS and IPES).", "Measured on SnS2 (P-3m1): electron affinity 4.2 eV.", "Measured on SnS2 (P-3m1): ionisation energy 6.54 eV.", "Measured on SnS2 (P-3m1): ionisation energy 6.44 eV (single crystal, 300 K, slight surface contamination, possible band bending, XPS)."], "ground_state": {"method": "r²SCAN+rVV10", "program": "dft", "energy_above_hull_meV_per_atom": 0, "magnetic_order": "none"}, "run_times": {"this_property": ["The learned potential PET-OMat, first guess at the structure, which DFT may not use (9 atoms): 7 s on 4 vCPUs (Intel Xeon).", "The learned potential PET-OMat, screening and relaxations of candidate slabs (at most 128 atoms, 15 faces): 4.8 min on 16 vCPUs (AMD EPYC).", "r²SCAN+rVV10 relaxation in a fixed cell, 2 runs (25 k-points, cell with vacuum, 2 steps): 5 s (9 atoms) and 7 s (18 atoms) on 16 vCPUs (AMD EPYC).", "r²SCAN+rVV10 single point, 4 runs: from 4 s (9 atoms, 36 k-points, cell with vacuum) to 18 s (9 atoms, 72 k-points) on 4 vCPUs, summing to 37 s.", "r²SCAN+rVV10 single point with band energies (18 atoms, 36 k-points, bands at 16 k-points, cell with vacuum): 10 s on 16 vCPUs (AMD EPYC).", "r²SCAN+rVV10 single point with band energies (9 atoms, 49 k-points, bands at 1 k-point): 6 s on 4 vCPUs (AMD EPYC).", "HSE06 single point with band energies (9 atoms, 49 k-points, bands at 2 k-points): 20 s on 16 vCPUs (Intel Xeon Platinum 8488C).", "HSE06 single point (9 atoms, 16 k-points, cell with vacuum): 15 s on 16 vCPUs (AMD EPYC).", "Together these used 95 vCPU-minutes."]}}